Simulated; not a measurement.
{"formula": "PaS2I", "space_group": "Pmmn", "property": "effective masses", "method": {"name": "r²SCAN+rVV10 without spin–orbit coupling or phonons, as the bare bands' conductivity masses, averaged over each edge's carriers at 300 K", "program": "The DFT code and BoltzTraP2 26.3.1"}, "notes": ["The layers lie in the ab plane.", "A carrier's mass is the harmonic mean over directions.", "The distance to the next band is the least at one k-point, among the states within 0.1 eV of the edge.", "In reality an actinide's 5f bands are much changed by spin–orbit coupling and by correlation, which are left out, so the figures for any edge that is made of them are only a rough guide.", "Coordinates of k are in the reciprocal axes of the conventional cell.", "The remaining notes are on the crystal's structure and ground state.", "Few compounds of Pa have been made, so a missing competing phase is likelier than usual.", "The ground state's two gaps alone don't show whether spin–orbit coupling has inverted the bands.", "With spin–orbit coupling a gap in r²SCAN+rVV10 is usually too narrow, unless the bands are inverted, so it needn't be nearer the real one than the gap without."], "caution": "Some of these results are doubtful; see the notes after them.", "structure": {"origin_choice": 2, "cell": {"a": 4.202, "b": 6.655, "c": 8.534}, "sites": [["Pa", "2a", 0.25, 0.25, 0.1068], ["S", "4e", 0.25, 0.4993, 0.852], ["I", "2a", 0.25, 0.25, 0.4481]], "relaxed_in": "r²SCAN+rVV10", "starting_structure": "a calculated one from the Alexandria database"}, "values": {"electron_mass_mₑ": 3.9, "electron_masses_by_direction_mₑ": {"along a": 2.2, "along b": 3.4, "along c": 36}, "electron_mass_within_layers_mₑ": 2.7, "electron_density_of_states_mass_mₑ": 10, "effective_density_of_conduction_states_at_300_K_per_cm3": 7.9e+20, "conduction_bottom_at": "near k = (0.42, 0, 0.49)", "distance_to_the_next_conduction_band_eV": 0.0, "hole_mass_mₑ": 1.2, "hole_masses_by_direction_mₑ": {"along b": 0.74, "along a": 0.94, "along c": 32}, "hole_mass_within_layers_mₑ": 0.83, "hole_density_of_states_mass_mₑ": 2.1, "effective_density_of_valence_states_at_300_K_per_cm3": 7.7e+19, "valence_top_at": "zone-boundary point k = (0, 0, 0.5)", "distance_to_the_next_valence_band_eV": 0.16}, "ground_state": {"method": "r²SCAN+rVV10", "program": "dft", "energy_above_hull_meV_per_atom": 0, "magnetic_order": "none"}, "notes_on_the_results": {"notes": ["With spin–orbit coupling the valence top is at Γ, so the holes' masses may differ from these.", "The remaining notes are on the crystal's structure and ground state.", "The crystal's relaxation moved far from the starting structure.", "At its size, the gap in r²SCAN+rVV10 is typically 20 to 40% too narrow, by our tests, and can be under half the real one."], "on_the_method": {"known_error": "We have no test on bands as narrow as its electrons', whose masses depend strongly on the functional, and whose real carriers often hop as small polarons."}}, "run_times": {"this_property": ["r²SCAN+rVV10 single point with band energies, 3 runs (8 atoms, 96 k-points): from 9 s (bands at 2 k-points) to 24 s (bands at 54 k-points) on 4 vCPUs (Intel Xeon), summing to 49 s.", "r²SCAN+rVV10 single point with band energies, 4 runs (8 atoms, 96 k-points): from 8 s (bands at 249 k-points) to 16 s (bands at 320 k-points) on 16 vCPUs (AMD EPYC), summing to 48 s.", "BoltzTraP2, band interpolation and Boltzmann transport (8 atoms, 10 bands, 588 irreducible k-points): 22 s on 4 vCPUs (Intel Xeon).", "Together these used 18 vCPU-minutes."]}}